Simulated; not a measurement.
{"defect": "In in place of Hf", "place": "5.4 Å into the amorphous HfO₂ from interface 1, amorphous In₂O₃ under amorphous HfO₂", "stack": "amorphous HfO₂ on amorphous In₂O₃", "series": ["In on the Hf site of amorphous HfO₂ in a stack of amorphous HfO₂ on amorphous In₂O₃, by its depth at interface 1, amorphous In₂O₃ under amorphous HfO₂"], "model": "The clean cell has 250 atoms and is 11.0 × 11.0 Å in the plane. It repeats 14 Å of amorphous In₂O₃ and 12 Å of amorphous HfO₂, with no vacuum. The periodic stack has 14 Å of amorphous In₂O₃ and 12 Å of amorphous HfO₂, with two abrupt interfaces and no hydrogen. Both glasses were melted and quenched together, with walls to keep their cations from mixing, on the learned potential NEP89, and then annealed on the learned potential PET-MAD, while a restraint kept the layers from polarising along the normal. This one was chosen from 8 that r²SCAN relaxed, by their energies, gaps, built-in fields and odd coordinations. r²SCAN aged it by keeping whichever of 420 local disturbances lowered it without ordering the glass further, and relaxed its atoms and its period at a fixed area. It is one model of many possible local structures.", "method": "Plane-wave PAW DFT in our DFT code, with waves that fade out about a cutoff of 510 eV and end at 561, the one k-point (¼, ¼, ¼) and 0.01 eV of Gaussian smearing. The meta-GGA r²SCAN and the screened hybrid HSE06 each relaxed all the atoms, at a fixed lattice. The learned potential PET-MAD, which knows no charge, relaxed 42 starts near this site and proposed 11 forms. Rough neutral single points, and then the relaxed states' orbitals, suggested which charges could be stable with the Fermi level between about -0.3 and 3.6 eV on HSE06's scale below. No charge past ±4 was tried, nor past ±2 in a cell that differs from the clean one only by an O atom or an added H. r²SCAN relaxed the likeliest forms, and some that were built by rule, with the charge +1, 0 or −1. In each charge that it held, it also relaxed any new form among the lowest two that another learned potential found from those forms and 32 or more distortions. That search had two rounds, whose starts and forms are counted together, repeats included. The second had more and other distortions, and handed up to twice as many forms to r²SCAN. HSE06 relaxed the lowest of them and further starts, with the charge +1, 0 or −1. Each charge's lowest state was then solved again, in every functional, with a free spin and a search for lower electronic states. A charge counts only if it stays at the defect. Its periodic images are removed by this study's own solution of Komsa and Pasquarello's model, with a Gaussian charge and a fitted dipole between layers of calculated permittivity, lined up at the far atoms. As a check, HSE06 relaxed each state again in a cell of twice the area, without that search. A layer's band edges are calculated apart, in the same functional on a k-mesh, and lined up by the potential at its inner atoms. They are the bulk material's, and lack a thin layer's confinement, though a monolayer's are those of the lone sheet. A crystal's have r²SCAN's shift from spin–orbit coupling, which nothing else has, and a glass's lie in the tails of its bands. No energy has vibrations or temperature.", "known_errors": "Against 10 measured levels of dangling bonds at Si and SiC under SiO₂, HSE06 was 0.58 eV off on average (28% of the gap). That failed our check, as it did no better between like cases than predicting no change. On Si its +1/0 levels were on average 0.31 eV too low (28%), and its 0/−1 levels 0.13 eV too high (12%). On SiC those of a C adatom over a second-layer C, which may not be the measured centre, were 2.01 eV too high (62%). Against 46 measured levels of main-group defects in bulk crystals, placed in the middle of such stacks' channels, HSE06 gave a value for 43, and was 0.13 eV off on average (7% of the gap). That missed our marks, but beat predicting no change between like cases. Against 24 measured levels of transition metals placed likewise, HSE06 was 0.18 eV off on average (13% of the gap). That passed our check. Against 9 measured levels in insulators, which are less surely assigned, HSE06 gave a value for 7, and was 0.54 eV off on average (8% of the insulator's calculated gap), mostly too low. That missed our marks, but beat predicting no change between like cases. Against 36 measured valence offsets at insulators, HSE06 was 0.73 eV off on average (36% of their size), mostly too low. That missed our marks, but beat predicting no change between like cases. HSE06's isotropic hyperfine couplings were a median of 22% from 9 measured ones. That missed our marks, but beat predicting no change between like cases. A 4×4 k-mesh moved r²SCAN's formation energies of seven defects by up to 0.03 eV (about 1%) in a stack on Si that is 12 Å wide, and a Si vacancy's by 0.18 eV (about 5%) in one of 11 Å. The search for forms had one round unless the method says two, and it can miss a lower one, above all in a glass. After one round, a harder search put some charge over 0.1 eV lower in r²SCAN in 18 of 70 random defects, by 0.55 eV on average (19% of those formation energies) and up to 1.3. After two, a third round did so in 8 of 50 others, by 0.47 eV on average (23% of those formation energies) and up to 1.0. A state with fewer than two unpaired electrons had our DFT code's light search for lower electronic states, and its standard one lowered none of 180 such states. In 139 defects, VASP's r²SCAN levels on the same structures differed by 0.02 eV on average (0.8% of the first layer's HSE06 gap).", "notes": ["In HSE06 these atoms have left their sites in the clean stack, by up to 2.8 Å: in charge +1, O171. The energies and levels of such a charge include that rearrangement.", "In HSE06's charge +1 the stack's own anions have bonded to each other (O171–O207), which takes two holes. A level that makes such a bond may be the stack's own, and the search reaches it beside only some defects.", "The defect may have further levels in its own layer's wider gap, since a charge whose orbital lies in the bands of amorphous In₂O₃ can't be kept on it here.", "In the cell of twice the area, the stack rearranged far from the defect in charge +1, so that gives no check."], "conventions": "Edges, levels and orbitals count from each functional's own valence edge of amorphous In₂O₃, where that layer comes nearest to the defect. A formation energy has the Fermi level there, and exchanges atoms with tetragonal In and hcp Hf. A solid element has its r²SCAN structure, a dense k-mesh, and no spin unless it's Cr, Mn, Fe, Co or Ni. A hybrid's energy for a metal is a doubtful zero, as the program often warned there of an unstable state, and its search lowered Co and Ni by 0.1 to 0.3 eV an atom. Atoms keep their numbers in the clean stack. The near atoms' places count from the defect's centre, with z across the layers. Each is at its periodic image nearest that, so a bond may cross the cell's edge. An IAO charge is an atom's charge in our DFT code's intrinsic atomic orbitals. A distortion includes any shift of whole layers against each other, which so small a cell can exaggerate.", "the_site_in_the_clean_stack_in_HSE06": {"atoms": [{"atom": "Hf132", "bonds_angstrom": ["O 2.126", "O 2.127", "O 2.137", "O 2.150", "O 2.164", "O 2.181", "O 2.216"], "iao_charge": 1.6}]}, "band_edges_eV": {"HSE06": {"amorphous In₂O₃": {"valence": 0.0, "conduction": 2.04}, "amorphous HfO₂": {"valence": -0.26, "conduction": 5.29}}, "HISS": {"amorphous In₂O₃": {"valence": 0.0, "conduction": 2.96}, "amorphous HfO₂": {"valence": -0.29, "conduction": 6.07}}, "TASK": {"amorphous In₂O₃": {"valence": 0.0, "conduction": 2.02}, "amorphous HfO₂": {"valence": -0.27, "conduction": 5.04}}, "r²SCAN": {"amorphous In₂O₃": {"valence": 0.0, "conduction": 1.12}, "amorphous HfO₂": {"valence": -0.26, "conduction": 4.19}}}, "lowest held charges as the Fermi level rises through the gap of amorphous In₂O₃": {"HSE06": ["+1", "−1"], "HISS": ["+1", "−1"], "TASK": ["+1", "−1"], "r²SCAN": ["+1", "−1"]}, "charge_transition_levels": [{"charges": "+1/0", "eV": {"HSE06": 1.51, "HISS": 1.99, "TASK": 0.76}, "against amorphous In₂O₃": {"in the gap": ["HSE06", "HISS", "TASK"]}, "in_HSE06": {"both_charges_can_be_the_lowest": false, "note": "The two charges differ in their bonds, so the distortion and any relaxation energy include that rebonding, which may have a barrier.", "from the edges of amorphous In₂O₃, eV": {"over_valence": 1.51, "under_conduction": 0.53}, "from the edges of amorphous HfO₂, eV": {"over_valence": 1.77, "under_conduction": 3.78}}}, {"charges": "+1/−1", "eV": {"HSE06": 1.12, "HISS": 1.57, "TASK": 0.34, "r²SCAN": 0.29}, "against amorphous In₂O₃": {"in the gap": ["HSE06", "HISS", "TASK", "r²SCAN"]}, "in_HSE06": {"both_charges_can_be_the_lowest": true, "note": "The two charges differ in their bonds, so the distortion and any relaxation energy include that rebonding, which may have a barrier.", "from the edges of amorphous In₂O₃, eV": {"over_valence": 1.12, "under_conduction": 0.92}, "from the edges of amorphous HfO₂, eV": {"over_valence": 1.38, "under_conduction": 4.17}}}, {"charges": "0/−1", "eV": {"HSE06": 0.73, "HISS": 1.15, "TASK": -0.08}, "against amorphous In₂O₃": {"in the gap": ["HSE06", "HISS"], "under the valence edge": ["TASK"]}, "in_HSE06": {"both_charges_can_be_the_lowest": false, "mass_weighted_distortion_angstrom_root_u": 10.3, "note": "The two charges differ in their bonds, so the distortion and any relaxation energy include that rebonding, which may have a barrier.", "from the edges of amorphous In₂O₃, eV": {"over_valence": 0.73, "under_conduction": 1.31}, "from the edges of amorphous HfO₂, eV": {"over_valence": 0.99, "under_conduction": 4.56}, "at the fixed atoms of charge 0": {"vertical_level_eV": 2.54, "relaxation_energy_eV": 1.81}, "eV in a cell of twice the area": 0.68}}], "U = E(q+1) + E(q−1) − 2E(q), in eV, by q": {"0": {"HSE06": -0.78, "HISS": -0.84, "TASK": -0.84}}, "charge_states": [{"charge": "+1", "formation_energy_eV": {"HSE06": 6.58, "HISS": 6.33, "r²SCAN": 7.38}, "in_HSE06": {"net_spin_moment_mu_B": 0, "atoms": [{"atom": "In251", "bonds_angstrom": {"O238": 2.101, "O119": 2.147, "O95": 2.157, "O171": 2.173, "O187": 2.182, "O218": 2.188}, "iao_charge": 1.19}, {"atom": "Hf131", "bonds_angstrom": {"O218": 2.025, "O177": 2.047, "O180": 2.064, "O123": 2.1, "O56": 2.211, "O129": 2.329}, "iao_charge": 1.62, "iao_charge_in_the_clean_stack": 1.6}, {"atom": "O171", "bonds_angstrom": {"O207": 1.439, "Hf145": 2.082, "In251": 2.173}, "bond_angles_degrees": [70.9, 115.5, 145.1], "iao_charge": -0.4, "iao_charge_in_the_clean_stack": -0.78}, {"atom": "Hf133", "bonds_angstrom": {"O200": 2.03, "O123": 2.058, "O210": 2.075, "O198": 2.091, "O249": 2.097, "O208": 2.143}, "iao_charge": 1.55, "iao_charge_in_the_clean_stack": 1.54}, {"atom": "Hf163", "bonds_angstrom": {"O55": 2.033, "O235": 2.047, "O232": 2.066, "O180": 2.076, "O210": 2.108, "O207": 2.123}, "iao_charge": 1.55, "iao_charge_in_the_clean_stack": 1.57}], "new_bonds_angstrom": {"O95–In251": 2.16, "O119–In251": 2.15, "Hf145–O171": 2.08, "O171–O207": 1.44, "O171–In251": 2.17, "O187–In251": 2.18, "O218–In251": 2.19, "O238–In251": 2.1}, "broken_bonds_angstrom": {"Hf131–O171": 4.12, "Hf133–O171": 4.98, "Hf163–O171": 2.96}, "largest_move_of_a_host_atom_angstrom": {"within 5 Å": 2.8, "beyond": 0.29}, "included_correction_for_periodic_images_eV": -0.01, "near_atoms_angstrom": {"In251": [0.07, -0.26, 0.11], "O171": [1.11, 0.73, -1.52], "O187": [0.71, 1.44, 1.32], "O218": [-1.41, -0.6, -1.47], "O238": [-1.09, -0.49, 1.86], "O119": [2.13, -0.66, 0.57], "O95": [0.23, -2.37, -0.31], "O207": [0.27, 1.24, -2.57], "Hf149": [-0.64, -2.46, -2.17], "O210": [-0.92, 3.31, -0.07], "Hf135": [-0.43, 0.87, 3.34], "Hf157": [2.78, 0.51, 2.08], "O178": [1.34, -0.26, 3.26], "O123": [-3.41, 1.25, -0.4], "Hf131": [-2.93, 0.46, -2.29], "O232": [1.4, 3.3, -1.08], "Hf165": [-2.08, -2.17, 2.27], "O224": [0.93, -1.34, -3.47], "O198": [-1.87, 2.27, 2.47], "Hf163": [-0.39, 3.21, -2.11], "Hf145": [2.06, 0.46, -3.35], "Hf133": [-2.8, 2.88, 0.7], "O180": [-2.15, 2.31, -2.75], "O129": [-3.86, -1.65, -2.61], "O56": [-2.38, 0.49, -4.43], "O200": [-4.39, 2.28, 1.8], "O55": [0.67, 3.92, -3.69], "O208": [-3.36, 4.37, -0.73], "O249": [-2.62, 4.74, 1.64], "O235": [-1.25, 5.06, -2.23], "O177": [-4.85, 0.72, -2.94]}}, "higher_forms_without_the_electronic_search": {"HSE06": [{"eV_higher": 0.07, "net_spin_moment_mu_B": 0, "new_bonds_angstrom": {"In2–O216": 2.34, "In8–O64": 2.33, "In17–O57": 2.4, "In38–O225": 2.34, "O95–In251": 2.19, "O119–Hf164": 2.25, "O119–O171": 1.45, "Hf134–O171": 2.11, "Hf157–O171": 2.16, "O171–In251": 2.26, "O187–In251": 2.18, "O207–In251": 2.22, "O218–In251": 2.14, "O238–In251": 2.17}, "broken_bonds_angstrom": {"In2–O79": 3.04, "In8–O239": 3.09, "In17–O126": 2.82, "In46–O225": 3.44, "Hf131–O171": 5.82, "Hf133–O171": 6.01, "Hf163–O171": 4.91}}], "r²SCAN": [{"eV_higher": 0.15, "net_spin_moment_mu_B": 0, "new_bonds_angstrom": {"In2–O216": 2.34, "In8–O64": 2.34, "In17–O57": 2.36, "In38–O225": 2.29, "In48–O122": 2.42, "O95–In251": 2.21, "O119–In251": 2.15, "O126–Hf163": 2.8, "Hf157–O171": 2.17, "Hf162–O171": 2.09, "Hf162–O219": 2.24, "O171–O187": 1.48, "O187–In251": 2.28, "O207–In251": 2.25, "O218–In251": 2.18, "O238–In251": 2.2}, "broken_bonds_angstrom": {"In2–O79": 2.97, "In8–O239": 3.06, "In17–O126": 2.91, "In46–O225": 3.49, "O105–Hf162": 3.46, "Hf131–O171": 6.01, "Hf133–O171": 4.77, "Hf157–O187": 2.93, "Hf163–O171": 4.06}}]}}, {"charge": "0", "formation_energy_eV": {"HSE06": 8.09, "HISS": 8.32}, "in_HSE06": {"net_spin_moment_mu_B": 1, "atoms": [{"atom": "In251", "bonds_angstrom": {"O238": 2.149, "O95": 2.165, "O171": 2.182, "O119": 2.187, "O187": 2.236, "O207": 2.336}, "iao_charge": 1.2}, {"atom": "O207", "bonds_angstrom": {"Hf145": 2.065, "Hf163": 2.282, "In251": 2.336}, "bond_angles_degrees": [101.8, 126.0, 132.2], "iao_charge": -0.53, "iao_charge_in_the_clean_stack": -0.78}, {"atom": "O224", "bonds_angstrom": {"Hf145": 2.144, "In31": 2.153, "Hf149": 2.159}, "bond_angles_degrees": [92.0, 100.6, 167.2], "iao_charge": -0.73, "iao_charge_in_the_clean_stack": -0.84}, {"atom": "In13", "bonds_angstrom": {"O185": 2.067, "O84": 2.071, "O60": 2.078, "O56": 2.094, "O174": 2.242}, "iao_charge": 1.18, "iao_charge_in_the_clean_stack": 1.19}, {"atom": "O90", "bonds_angstrom": {"In38": 2.09, "In1": 2.137, "Hf146": 2.236}, "bond_angles_degrees": [104.8, 108.3, 108.7], "iao_charge": -0.83, "iao_charge_in_the_clean_stack": -0.81}, {"atom": "O129", "bonds_angstrom": {"Hf166": 2.071, "Hf169": 2.083, "Hf147": 2.091}, "bond_angles_degrees": [109.3, 114.2, 134.7], "iao_charge": -0.74, "iao_charge_in_the_clean_stack": -0.78}, {"atom": "Hf131", "bonds_angstrom": {"O218": 1.991, "O123": 2.038, "O180": 2.047, "O177": 2.093, "O171": 2.174, "O56": 2.419}, "iao_charge": 1.59, "iao_charge_in_the_clean_stack": 1.6}, {"atom": "Hf139", "bonds_angstrom": {"O197": 1.951, "O107": 2.052, "O237": 2.052, "O113": 2.071, "O243": 2.283, "O250": 2.436}, "iao_charge": 1.59, "iao_charge_in_the_clean_stack": 1.65}], "new_bonds_angstrom": {"In13–O174": 2.24, "O95–In251": 2.17, "O119–In251": 2.19, "Hf139–O250": 2.44, "Hf169–O218": 2.36, "O171–In251": 2.18, "O187–In251": 2.24, "O207–In251": 2.34, "O238–In251": 2.15}, "broken_bonds_angstrom": {"In13–O90": 2.87, "O129–Hf131": 3.24, "Hf139–O224": 3.49, "Hf169–O183": 3.16}, "largest_move_of_a_host_atom_angstrom": {"within 5 Å": 0.76, "beyond": 0.52}, "hirshfeld_spins": {"O207": 0.62, "O224": 0.28}, "hyperfine_couplings_MHz": [{"atom": "O207", "isotope": "O-17", "isotropic": -54.4, "principal_values": [-270.0, 52.5, 54.4]}, {"atom": "O224", "isotope": "O-17", "isotropic": -60.9, "principal_values": [-160.6, -11.5, -10.5]}, {"atom": "O232", "isotope": "O-17", "isotropic": -31.3, "principal_values": [-54.5, -19.8, -19.5]}, {"atom": "In251", "isotope": "In-115", "isotropic": -41.5, "principal_values": [-44.5, -40.3, -39.6]}], "localised_orbitals": [{"eV": 2.28, "spin": "down", "filling": 0.0, "share_on_the_near_atoms": 0.91, "largest_shares": {"O207": 0.56, "O224": 0.26}}], "included_correction_for_periodic_images_eV": -0.01, "near_atoms_angstrom": {"In251": [0.0, 0.0, 0.0], "O238": [-1.01, -0.39, 1.86], "O95": [0.16, -2.14, -0.31], "O171": [-1.43, 1.53, -0.63], "O119": [2.1, -0.43, 0.45], "O187": [0.77, 1.58, 1.38], "O207": [0.77, 1.05, -1.94], "O218": [-2.02, -0.98, -1.41], "O224": [0.57, -0.96, -2.96], "Hf149": [-0.68, -2.53, -2.17], "Hf157": [2.74, 0.65, 2.04], "Hf135": [-0.4, 0.96, 3.33], "O178": [1.37, -0.19, 3.25], "Hf163": [-0.38, 3.02, -1.89], "Hf131": [-2.84, 0.71, -2.07], "O232": [1.49, 3.11, -0.98], "Hf165": [-2.05, -2.03, 2.31], "Hf145": [2.11, 0.47, -3.39], "O123": [-3.87, 1.46, -0.48], "O180": [-1.96, 2.32, -2.98], "Hf169": [-3.69, -2.43, -0.59], "In31": [-0.67, -0.74, -4.7], "O56": [-2.38, 0.42, -4.42], "O243": [0.34, -3.8, -3.42], "O129": [-4.14, -2.21, -2.61], "O197": [2.94, -2.73, -3.88], "O177": [-4.74, 0.65, -2.94], "Hf166": [5.17, -1.08, -2.99], "Hf146": [-2.75, 2.51, -4.98], "O237": [0.21, -2.12, -5.92], "Hf139": [1.68, -3.38, -5.22], "Hf147": [-3.56, -3.19, -4.36], "In38": [0.28, 1.85, -6.63], "In13": [-3.69, -0.38, -5.85], "O185": [-2.75, -2.18, -6.24], "O90": [-1.79, 1.57, -6.77], "O174": [-5.17, -1.76, -4.89], "O60": [-4.66, 1.43, -5.51], "O107": [2.97, -2.49, -6.54], "O113": [0.92, -5.29, -5.46], "O250": [3.47, -5.01, -5.1], "O84": [-4.89, -0.9, -7.46], "In1": [-2.52, 2.7, -8.44]}}, "change of HSE06's formation energy in a cell of twice the area, eV": -0.03}, {"charge": "−1", "formation_energy_eV": {"HSE06": 8.82, "HISS": 9.47, "r²SCAN": 7.95}, "in_HSE06": {"net_spin_moment_mu_B": 0, "atoms": [{"atom": "In251", "bonds_angstrom": {"O238": 2.178, "O171": 2.181, "O119": 2.194, "O95": 2.195, "O207": 2.244, "O187": 2.264}, "iao_charge": 1.18}, {"atom": "In13", "bonds_angstrom": {"O60": 2.05, "O185": 2.062, "O84": 2.084, "O56": 2.107, "O174": 2.189}, "iao_charge": 1.18, "iao_charge_in_the_clean_stack": 1.19}, {"atom": "O90", "bonds_angstrom": {"In38": 2.094, "In1": 2.126, "Hf146": 2.233}, "bond_angles_degrees": [104.4, 105.9, 107.7], "iao_charge": -0.83, "iao_charge_in_the_clean_stack": -0.81}, {"atom": "O129", "bonds_angstrom": {"Hf169": 2.072, "Hf147": 2.098, "Hf166": 2.106}, "bond_angles_degrees": [108.3, 114.8, 134.1], "iao_charge": -0.75, "iao_charge_in_the_clean_stack": -0.78}, {"atom": "Hf131", "bonds_angstrom": {"O218": 1.992, "O180": 2.037, "O123": 2.051, "O177": 2.105, "O171": 2.195, "O56": 2.377}, "iao_charge": 1.59, "iao_charge_in_the_clean_stack": 1.6}, {"atom": "Hf169", "bonds_angstrom": {"O212": 2.026, "O186": 2.032, "O129": 2.072, "O93": 2.175, "O98": 2.291, "O124": 2.357, "O218": 2.468}, "iao_charge": 1.56, "iao_charge_in_the_clean_stack": 1.53}, {"atom": "O183", "bonds_angstrom": {"Hf141": 2.049, "Hf166": 2.092, "Hf134": 2.145}, "bond_angles_degrees": [90.6, 105.4, 146.5], "iao_charge": -0.77, "iao_charge_in_the_clean_stack": -0.79}], "new_bonds_angstrom": {"In13–O174": 2.19, "O95–In251": 2.19, "O119–In251": 2.19, "Hf169–O218": 2.47, "O171–In251": 2.18, "O187–In251": 2.26, "O207–In251": 2.24, "O238–In251": 2.18}, "broken_bonds_angstrom": {"In13–O90": 2.95, "O129–Hf131": 3.23, "Hf169–O183": 3.07}, "largest_move_of_a_host_atom_angstrom": {"within 5 Å": 0.62, "beyond": 0.58}, "included_correction_for_periodic_images_eV": 0.04, "near_atoms_angstrom": {"In251": [0.02, 0.03, -0.07], "O238": [-0.97, -0.4, 1.83], "O95": [0.24, -2.14, -0.38], "O119": [2.11, -0.41, 0.44], "O171": [-1.46, 1.53, -0.61], "O187": [0.79, 1.6, 1.37], "O207": [0.61, 0.95, -2.02], "O218": [-1.93, -0.96, -1.48], "Hf149": [-0.64, -2.53, -2.2], "Hf157": [2.74, 0.66, 2.02], "Hf135": [-0.39, 0.96, 3.31], "Hf163": [-0.33, 2.92, -1.89], "O178": [1.39, -0.18, 3.25], "Hf131": [-2.85, 0.7, -2.1], "O232": [1.51, 3.17, -0.95], "Hf165": [-2.03, -2.02, 2.29], "O212": [-3.41, -1.15, 0.91], "O224": [0.87, -1.41, -3.48], "Hf134": [3.68, -1.46, -0.39], "O123": [-3.89, 1.46, -0.5], "O180": [-1.98, 2.31, -2.98], "O124": [-2.43, -3.61, 1.02], "Hf169": [-3.68, -2.46, -0.61], "O93": [-2.14, -3.74, -1.46], "O56": [-2.42, 0.41, -4.41], "O129": [-4.11, -2.23, -2.62], "O98": [-5.35, -0.89, -0.71], "O183": [4.52, -2.81, -1.83], "O177": [-4.77, 0.53, -2.96], "Hf166": [5.1, -1.2, -3.03], "O186": [-4.84, -3.85, 0.33], "Hf146": [-2.76, 2.49, -4.99], "Hf147": [-3.51, -3.23, -4.37], "Hf141": [4.17, -4.36, -3.13], "In38": [0.24, 1.97, -6.6], "In13": [-3.76, -0.41, -5.81], "O185": [-2.76, -2.16, -6.26], "O90": [-1.8, 1.57, -6.78], "O174": [-5.15, -1.83, -4.9], "O60": [-4.66, 1.41, -5.52], "O84": [-4.96, -0.91, -7.44], "In1": [-2.55, 2.7, -8.42]}}, "change of HSE06's formation energy in a cell of twice the area, eV": -0.08}], "to_add_to_HSE06's_formation_energies_eV": {"with In from amorphous In₂O₃ that is in equilibrium with the element O": 3.71, "with Hf from amorphous HfO₂ that is in equilibrium with the element O": -10.39}, "charges_tried_and_not_held": {"r²SCAN": {"0": "the charge or a change of bonds went elsewhere in the stack"}}, "agreement_of_the_functionals": {"formation_energies_of_one_sign": "3 of 3"}, "run_times": ["r²SCAN relaxation in our DFT code, 14 runs (250 atoms): 114 to 1,309 s each on 16 vCPUs (AMD EPYC, Intel Xeon).", "search of the defect's forms with the learned potential PET-MAD, 2 runs (250 atoms): 260 to 318 s each on 16 vCPUs (AMD EPYC, Intel Xeon).", "r²SCAN single point with a search for lower states in our DFT code, 3 runs (250 atoms): 163 to 225 s each on 32 vCPUs (AMD EPYC).", "r²SCAN rough single points on the proposed forms in our DFT code, 4 runs (250 atoms): 71 to 541 s each on 16 vCPUs (AMD EPYC, Intel Xeon, Intel Xeon 6975P-C).", "relaxations with a learned potential, and not DFT, 3 runs (250 atoms): 7 to 17 s each on one shared H100.", "HSE06 relaxation in our DFT code (250 atoms): 29 s on one H200.", "HSE06 single point with a search for lower states in our DFT code (250 atoms): 55 s on one H200.", "HSE06 relaxation in our DFT code, 6 runs (250 atoms): 427 to 2,267 s each on 32 vCPUs (AMD EPYC, Intel Xeon).", "HSE06 single point with a search for lower states in our DFT code, 4 runs (250 atoms): 59 to 83 s each on one H100.", "HISS single point with a search for lower states in our DFT code, 3 runs (250 atoms): 78 to 129 s each on one H100.", "HISS single point with a search for lower states in our DFT code (250 atoms): 83 s on one H200.", "TASK single point with a search for lower states in our DFT code, 3 runs (250 atoms): 17 to 30 s each on one H100.", "TASK single point with a search for lower states in our DFT code (250 atoms): 154 s on 32 vCPUs (AMD EPYC).", "r²SCAN relaxation in our DFT code (250 atoms): 20 s on one H100.", "HSE06 relaxation in our DFT code (500 atoms): 877 s on 60 vCPUs (Intel Xeon).", "HSE06 relaxation in our DFT code, 3 runs (500 atoms): 76 to 169 s each on one H100."]}